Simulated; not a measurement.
{"formula": "Cs4IrO6", "space_group": "R-3c", "property": "magnetic ordering temperature, exchange couplings and magnons", "method": {"name": "r²SCAN linear response, with a classical Monte Carlo", "program": "The DFT code and UppASD 6.0.2"}, "notes": ["These values belong to the calculated collinear order, which may well not be the real one, and another order would have others.", "The spins are turned slightly, with all the electrons free to relax, and the energy is mapped on E = −Σ J e·e over pairs of unit vectors, so a positive J favours parallel spins.", "The Curie–Weiss temperature is much rougher than an ordering temperature, and can have the wrong sign where couplings compete.", "A coupling's neighbours are the number of such pairs that an atom of its first site has, on average.", "The values leave out spin–orbit coupling.", "The remaining notes are on the crystal's structure and ground state.", "Without a U, r²SCAN can turn an insulating oxide or halide with moments into a metal.", "The magnetic orders were compared without spin–orbit coupling, which is strong on Ir, and can change which is lowest.", "r²SCAN can give a metal moments that are too large, or that the real one lacks, and can choose the wrong order."], "caution": "Some of these results are doubtful; see the notes after them.", "structure": {"cell": {"a": 10.955, "c": 14.122}, "sites": [["Cs", "6a", 0, 0, 0.25], ["Cs", "18e", 0.3596, 0, 0.25], ["Ir", "6b", 0, 0, 0], ["O", "36f", 0.0118, 0.1455, 0.4226]], "relaxed_in": "r²SCAN", "starting_structure": "a calculated one from the Alexandria database"}, "values": {"curie_temperature_K": 53, "mean_field_temperature_K": 71, "curie_weiss_temperature_K": 71, "model_keeps_the_order": true, "magnon_bandwidth_meV": 78, "spin_wave_stiffness_meV_Å2": 262, "exchange_stiffness_pJ_per_m": 0.43, "mean_spins_with_what_they_induce_μB": {"Ir": 1.0}, "chief_couplings": [{"pair": "Ir–Ir", "distance_Å": 6.75, "neighbours": 6, "J_meV": 2.28}, {"pair": "Ir–Ir", "distance_Å": 7.06, "neighbours": 2, "J_meV": 2.97}, {"pair": "Ir–Ir", "distance_Å": 7.88, "neighbours": 4, "J_meV": -0.1}, {"pair": "Ir–Ir", "distance_Å": 7.88, "neighbours": 2, "J_meV": 0.02}, {"pair": "Ir–Ir", "distance_Å": 10.95, "neighbours": 6, "J_meV": -0.07}, {"pair": "Ir–Ir", "distance_Å": 11.34, "neighbours": 2, "J_meV": -0.15}, {"pair": "Ir–Ir", "distance_Å": 11.34, "neighbours": 4, "J_meV": -0.04}]}, "ground_state": {"method": "r²SCAN", "program": "dft", "energy_above_hull_meV_per_atom": 32, "magnetic_order": "ferromagnetic", "kind_of_order_is_decided_in_this_method": false}, "notes_on_the_results": {"notes": ["An oxide or a halide without a gap is often a false metal, whose couplings can be far from the real crystal's.", "In this calculation it is a metal.", "All of one atom's couplings add up to: Ir +18.5 meV. The model fades them out between 12 and 24 Å, and each sum is of the faded ones, though the chief couplings are given whole.", "In the model this order is stable against every small turn, so no spiral, canting or other order lies lower.", "Moments this small change their size as they turn, which the model leaves out, so the temperatures may be wrong by a factor of two or more.", "The magnons are from linear spin-wave theory without anisotropy. Their stiffness is the geometric mean of three principal values that run from 210 to 360 meV Å². The higher magnons would be broadened by the electrons' spin flips. The model holds these small moments at a fixed size, so its magnons may be far off.", "The response is on a k-mesh of 256 points, with a smearing of 0.1 eV.", "A metal's distant couplings converge slowly. In our test on 142 metals of up to 16 atoms, by the force theorem, a k-mesh 1.5 times as fine, with the couplings faded out by 36 Å, changed the mean-field temperature by a median 1%. It changed those stiffnesses and magnon speeds that we would give as values by a median 3%, and one in ten by over 14%, and it reversed the order's stability against small turns in 9 of the metals.", "The remaining notes are on the crystal's structure and ground state.", "The magnetic order is undecided, since the lowest states are too close to rank with confidence.", "A distortion to a lower symmetry shifts atoms by up to 0.04 Å, which is averaged out in the structure that is given.", "The ground state's Fermi level lies about 0.2 eV above a gap of about 0.6 eV, with 2 electrons between them for every 22 atoms."]}, "run_times": {"this_property": ["r²SCAN single point (22 atoms, 32 k-points, spin-polarised, light settings): 15 s on 16 vCPUs (Intel Xeon).", "r²SCAN single point with exchange couplings (22 atoms, 256 k-points, spin-polarised): 22 min on 16 vCPUs (Intel Xeon).", "UppASD, classical Heisenberg Monte Carlo temperature scan with the model's ground state and spin waves (2 spins and 252 couplings per cell, supercells of some thousands of spins): 2.1 min on 2 vCPUs (AMD EPYC).", "Together these used 6.0 vCPU-hours."]}}